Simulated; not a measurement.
{"formula": "AgFe2S3", "space_group": "Cmce", "property": "dielectric response", "method": {"name": "r²SCAN finite displacements for the vibrations and the Born charges, by forces and Berry phases, and HSE06 perturbation theory for the electronic permittivity, at 0 K, in its magnetic order", "program": "dft", "known_error": "In our tests of this method on magnetic insulators in which HSE06 gave a value, most of them with a U, the electronic permittivity was typically 5% from the measured one (12 crystals, whose mean errors reached 10%), and the static one typically 7% (15, many measured at room temperature, whose mean errors reached 21%)."}, "notes": ["Perturbation theory here doesn't take r²SCAN with spin, so the electronic permittivity is HSE06's, on the same structure.", "The indices and the reflectance, at normal incidence, hold well below the gap and above the vibrations, and the polarisability is by Clausius and Mossotti's relation. A single permittivity is a mean over directions, and the single index and the reflectance follow from the mean electronic permittivity. The principal indices are listed lowest first, and the birefringence is their spread.", "Tensors have x along a and y in the plane of a and b, and a Born tensor is that of the atom at its site's listed position, with a row for each direction of the field. An element's sites are numbered in the structure's order.", "The listed frequencies are harmonic, at Γ and transverse, with each degenerate set given once. Stability away from Γ wasn't calculated.", "The remaining notes are on the crystal's structure and ground state.", "A real form can lie above another if it is made at high pressure or temperature. DFT can also misrank two forms, as r²SCAN puts rutile above anatase, and hcp Co above bcc.", "r²SCAN's large moments can open a gap in a chalcogenide or pnictide of Fe, Co or Ni that is really a metal, as FeSe is, though a real gap may also be over twice as wide.", "r²SCAN can choose the wrong magnetic order, or give one to a crystal that really has none."], "caution": "Some of these results are doubtful; see the notes after them.", "structure": {"cell": {"a": 11.589, "b": 6.589, "c": 12.943}, "sites": [["Ag", "8f", 0, 0.1451, 0.1956], ["Fe", "16g", 0.1648, 0.1592, 0.4372], ["S", "8f", 0, 0.2082, 0.876], ["S", "16g", 0.1768, 0.172, 0.6144]], "relaxed_in": "r²SCAN", "starting_structure": "a measured one from the Crystallography Open Database"}, "values": {"static_permittivity": 10.3, "electronic_permittivity": 7.83, "ionic_permittivity": 2.52, "refractive_index": 2.8, "principal_refractive_indices": [2.57, 2.712, 3.089], "birefringence": 0.519, "reflectance_below_the_gap": 0.224, "electronic_polarisability_Å3_per_formula_unit": 20.5, "static_permittivity_tensor": [[10.3, 0, 0], [0, 11.3, 0], [0, 0, 9.44]], "electronic_permittivity_tensor": [[7.35, 0, 0], [0, 9.54, 0], [0, 0, 6.6]], "born_charges_e": [{"site": "Ag", "mean": 1.07, "tensor": [[0.92, 0, 0], [0, 1.02, -0.07], [0, -0.08, 1.26]]}, {"site": "Fe", "mean": 1.68, "tensor": [[2.68, 0.12, 0.34], [0.31, 1.36, 0.16], [0.65, -0.24, 1.0]]}, {"site": "S1", "mean": -1.85, "tensor": [[-3.11, 0, 0], [0, -1.09, -0.37], [0, -0.56, -1.36]]}, {"site": "S2", "mean": -1.29, "tensor": [[-1.58, -0.59, 0.46], [-0.79, -1.32, -0.35], [0.24, -0.15, -0.95]]}], "infrared_active_frequencies_cm-1": [18, 38, 73, 73, 83, 83, 89, 108, 158, 169, 192, 197, 214, 227, 227, 258, 313, 315, 330, 346, 348, 349, 354, 359, 376], "permittivity_that_each_adds": [0.45, 0.17, 0.14, 0.01, 0.12, 0.06, 0.05, 0.0, 0.01, 0.02, 0.0, 0.08, 0.03, 0.01, 0.0, 0.14, 0.07, 0.15, 0.08, 0.42, 0.15, 0.01, 0.05, 0.07, 0.23], "other_optical_frequencies_cm-1": [26, 43, 50, 54, 56, 58, 63, 83, 84, 85, 111, 123, 124, 125, 128, 140, 142, 165, 167, 176, 188, 190, 203, 217, 235, 237, 257, 258, 259, 306, 310, 333, 334, 334, 337, 344, 346, 347, 351, 361, 362, 370, 370, 372], "highest_polar_longitudinal_frequency_cm-1": 411}, "ground_state": {"method": "r²SCAN", "program": "dft", "energy_above_hull_meV_per_atom": 6, "magnetic_order": "antiferromagnetic"}, "notes_on_the_results": {"notes": ["Those differ slightly, which adds to the error of any difference between the runs, and can by itself fail a check.", "Of the 2.52 that the ions add to the mean permittivity, 0.45 comes from the vibration at 18 cm⁻¹ (kinetic energy 39% Ag, 34% Fe and 27% S), 0.42 from that at 346 cm⁻¹ (67% S and 33% Fe) and 0.23 from that at 376 cm⁻¹ (70% S and 30% Fe). The polar vibrations' mean frequency, weighted by what each adds and taken over inverse squares, is 41 cm⁻¹.", "The lowest optical vibration's kinetic energy is 39% Ag, 34% Fe and 27% S, and the highest one's 70% S and 30% Fe.", "The lowest frequency is too near zero to tell whether the crystal would distort, since for such a vibration a real one under 20 cm⁻¹ can't be told from an imaginary one.", "Where the gap without exact exchange is narrow or closed, as it is here, HSE06's electronic permittivity can be far off.", "Whether it has a gap depends on its magnetic state, since it is a metal in at least one other that was tried.", "The structure's symmetry forbids piezoelectricity.", "For comparison, the crystal was relaxed again and calculated wholly in PBEsol, with a U of 3.5 eV on Fe. Its volume there is 0.4% smaller. Its gap on the k-mesh is then 1.15 eV. That gives a mean electronic permittivity of 11.41 and a static one of 15.1, with the lowest vibration at 21 cm⁻¹. That relaxation, and any run in PBEsol with phonons or Berry phases, count in this record's times, but not in its values.", "The remaining notes are on the crystal's structure and ground state.", "The crystal lies 6 meV per atom above another structure of this formula, a measured one (COD 9013697) in space group P2_1/c."]}, "run_times": {"this_property": ["r²SCAN finite-difference Γ-point phonons with their ground state (24 atoms, 48 k-points, spin-polarised): 16 min on 16 vCPUs (AMD EPYC).", "r²SCAN single point with Berry-phase polarisation, 21 runs (24 atoms, 108 k-points, spin-polarised): 38 to 98 s each on 16 vCPUs (AMD EPYC), summing to 27 min.", "HSE06 single point (24 atoms, 16 k-points, spin-polarised): 1.8 min on 16 vCPUs (AMD EPYC).", "HSE06 DFPT permittivity and Born charges with their ground state (24 atoms, 16 k-points, further k-points of its own for the field's response, spin-polarised): 11 min on 32 vCPUs (AMD EPYC).", "r²SCAN finite-difference Γ-point phonons with their ground state (24 atoms, 240 k-points, spin-polarised): 2.0 h on 16 vCPUs (AMD EPYC).", "PBEsol+U single point (24 atoms, 24 k-points, spin-polarised): 51 s on 4 vCPUs (AMD EPYC).", "PBEsol+U single point (24 atoms, 108 k-points, spin-polarised): 34 s on 16 vCPUs (AMD EPYC).", "PBEsol+U relaxation (24 atoms, 24 k-points, spin-polarised, 6 steps): 34 s on 16 vCPUs (AMD EPYC).", "PBEsol+U single point with band energies, 2 runs (24 atoms, 108 k-points, spin-polarised): 45 s (bands at 4 k-points) and 71 s (bands at 50 k-points) on 16 vCPUs (AMD EPYC).", "PBEsol+U DFPT Γ-point phonons, permittivity and Born charges with their ground state (24 atoms, 48 k-points, further k-points of its own for the field's response, spin-polarised): 8.9 min on 16 vCPUs (AMD EPYC).", "Together these used 54 vCPU-hours."]}}